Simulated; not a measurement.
{"formula": "VMo3Se8", "space_group": "P-6m2", "property": "magnetocrystalline anisotropy and orbital moments", "method": {"name": "r²SCAN with spin–orbit coupling, in the projected form, by second variation, summed by tetrahedra", "program": "dft", "known_error": "On 20 ferromagnetic metals in our tests, given their measured structures and orders, it had the measured easy direction for 16 and the anisotropy constant within a factor of two for 10, but another order can reverse its sign. r²SCAN has no unique form for spins that can tilt. On 60 random magnets with small cells, in the DFT code but with smearing, older PAW data and coarser k-meshes, the spin–orbit part in its multicollinear form, which we trust less, differed from the projected form's by a median of 21%, and had the other sign for 6. In the projected form, second variation came within 10% of self-consistent runs for 56 of the 58 of those that had both."}, "notes": ["These values belong to the calculated collinear order, which may well not be the real one, and another order would have others.", "The anisotropy is for 0 K, and includes the dipolar energy. We haven't tested the orbital moments against measurements.", "An element's sites are numbered as they come in the structure.", "The remaining notes are on the crystal's structure and ground state.", "r²SCAN+rVV10 can give a metal moments that are too large, or that the real one lacks, and can choose the wrong order."], "caution": "The crystal's structure or ground state is in some doubt; see the notes after the results.", "values": {"anisotropy_constant_MJ_per_m3": -0.26, "anisotropy_energy_meV_per_magnetic_atom": -0.41, "easy_plane_at_right_angles_to": "c", "direction_is_clear_of_the_k_point_error": true, "orbital_moments_μB": {"spins along c": {"V": -0.009, "Se2": 0.003}, "spins along a": {"V": 0.007, "Se2": 0.005}}}, "structure": {"cell": {"a": 3.315, "c": 26.051}, "sites": [["V", "1a", 0, 0, 0], ["Mo", "1d", "1/3", "2/3", 0.5], ["Mo", "2g", 0, 0, 0.2496], ["Se", "2g", 0, 0, 0.4365], ["Se", "2h", "1/3", "2/3", 0.0609], ["Se", "2i", "2/3", "1/3", 0.1862], ["Se", "2i", "2/3", "1/3", 0.3131]], "relaxed_in": "r²SCAN+rVV10", "starting_structure": "a calculated one, made by putting other elements into a structure from the Materials Project or the Crystallography Open Database and relaxing it with the learned potential PET-OMat"}, "ground_state": {"method": "r²SCAN+rVV10", "program": "dft", "energy_above_hull_meV_per_atom": 3, "magnetic_order": "ferromagnetic", "kind_of_order_is_decided_in_this_method": false}, "notes_on_the_results": {"notes": ["Spin–orbit coupling is added to the collinear state by second variation. In r²SCAN the spin moments within atomic spheres are V 1.03, Se2 −0.09 μB.", "The spins lie in the plane at right angles to c. Along c they cost 0.41 meV per magnetic atom more, so K = −0.264 MJ/m³, to within about 0.003 from the k-points and how they are summed.", "In meV per magnetic atom, the energy along a less that along c is made of −0.385 from spin–orbit coupling in second variation with smearing, −0.009 from removing the smearing and −0.015 from the dipolar fields between the atoms (without a sample's shape). Half the change in each element's spin–orbit energy is V −0.135, Mo +0.002, Se −0.233. That splits what two elements cause together equally between them, and would add up to the first part if second order were exact.", "Orbital moments are means over a site's atoms, projected on orthogonalised (Löwdin) atomic orbitals, in second variation, and positive where parallel to the atom's spin.", "The dipolar part is summed over the spin density of the run without spin–orbit coupling. It leaves out each atom's field on itself, taking an atom to be all the points that lie nearest to it. With touching spheres as the atoms, it would be −0.016 meV per magnetic atom, in place of −0.015.", "In its projected form, r²SCAN sees the spin density only along the direction that is being tested, so a tilt of the spins away from that direction has no exchange field.", "The finest k-mesh has 1,936 points. The directions' energies are summed on it by tetrahedra, which have no smearing but converge more slowly with the k-mesh. The density, the spin and orbital moments and the elements' shares have a Gaussian smearing of 0.1 eV. The PAW data and the cutoff, of 495 eV, are the defaults of the DFT code.", "The remaining notes are on the crystal's structure and ground state.", "The magnetic order is undecided, since the lowest states are too close to rank with confidence.", "The V ions lie on a symmetry axis and, by a rough count from the net moment, may have their d level partly filled, and no run started from a Jahn–Teller distortion that alternates from ion to ion. So r²SCAN+rVV10 could have missed a gap that needs such a distortion, or an order of the orbitals or charges.", "The ground state's bands, in r²SCAN+rVV10, touch or overlap only slightly, and that functional can close a real gap."]}, "run_times": {"this_property": ["r²SCAN single point (12 atoms, 242 k-points, spin-polarised): 2.1 min on 4 vCPUs (Intel Xeon).", "NumPy and SciPy, dipolar sum over the spin density: 20 s on 4 vCPUs (Intel Xeon).", "r²SCAN single point with force-theorem magnetic anisotropy, continued from the converged state, 2 runs (12 atoms, 242 k-points, spin-polarised): 4.9 min and 15 min (1,936-point k-mesh for the non-self-consistent bands) on 4 vCPUs (Intel Xeon).", "Together these used 90 vCPU-minutes."]}}